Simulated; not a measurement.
{"formula": "C8H12Br4CuN6", "space_group": "P2_1/c", "property": "Bader charges", "method": {"name": "r²SCAN+rVV10, with Bader's analysis of the density", "program": "our DFT code", "known_error": "In our tests on over 100 crystals, our DFT code's and VASP's mean charges of an element differed by 0.01 e in the median, and by about 0.3 e at most, in perchlorates, where our DFT code's match a calculation with all the electrons."}, "notes": ["Sites are numbered by element in the order of the structure's list, and are given only where an element's atoms differ by 0.05 e or more.", "A Bader charge is not an oxidation state: in a salt it's usually smaller, and in an alloy it also counts how the atoms share the space.", "Our own script averages the atoms' charges, and gives any maximum of the density on a bond between two like atoms of a non-metal or metalloid to those atoms.", "The remaining notes are on the crystal's structure and ground state.", "r²SCAN binds monovalent Cu in halides too weakly against divalent Cu and the metal, by 0.3 to 0.5 eV for each Cu atom in our tests against measurement. So it makes the real CuCl, CuBr and CuI unstable, and halides with less Cu too stable.", "Without a U, the gap in r²SCAN+rVV10 of a compound with moments on an open d shell can be several times too narrow.", "r²SCAN+rVV10 can choose the wrong magnetic order, or give one to a crystal that really has none."], "values": {"mean_charges_e": {"Cu": 0.87, "C": 0.7, "N": -1.31, "H": 0.32, "Br": -0.6}, "charges_of_unlike_sites_e": {"C1": 1.71, "C2": 0.59, "C3": 0.45, "C4": 0.03, "N1": -1.32, "N2": -1.27, "N3": -1.34, "H1": 0.49, "H2": 0.49, "H3": 0.5, "H4": 0.12, "H5": 0.14, "H6": 0.17}, "mean_basin_volumes_Å3": {"Cu": 12.2, "C": 8.5, "N": 14.1, "H": 4.2, "Br": 35.3}}, "structure": {"cell": {"a": 7.215, "b": 13.764, "c": 7.303, "beta": 100.84}, "sites": [["Cu", "2a", 0, 0, 0], ["C", "4e", 0.1289, 0.2425, 0.532], ["C", "4e", 0.3693, 0.1626, 0.9698], ["C", "4e", 0.3938, 0.1671, 0.4452], ["C", "4e", 0.4747, 0.2437, 0.9352], ["N", "4e", 0.0343, 0.7338, 0.9128], ["N", "4e", 0.2004, 0.1687, 0.0151], ["N", "4e", 0.2225, 0.1612, 0.4927], ["H", "4e", 0.095, 0.7041, 0.376], ["H", "4e", 0.0899, 0.6683, 0.8857], ["H", "4e", 0.1611, 0.0943, 0.4964], ["H", "4e", 0.3888, 0.7358, 0.6034], ["H", "4e", 0.4236, 0.0897, 0.9585], ["H", "4e", 0.4557, 0.0989, 0.4143], ["Br", "4e", 0.1757, 0.5511, 0.2527], ["Br", "4e", 0.2586, 0.5572, 0.7374]], "relaxed_in": "r²SCAN+rVV10", "starting_structure": "a measured one from the Crystallography Open Database"}, "ground_state": {"method": "r²SCAN+rVV10", "program": "our DFT code", "energy_above_hull_meV_per_atom": 168, "magnetic_order": "antiferromagnetic"}, "run_times": {"this_property": ["Our DFT code, r²SCAN+rVV10 single point with Bader charges (124 atoms, 32 k-points, spin-polarised): 14 min on 16 vCPUs (Intel Xeon)."]}}